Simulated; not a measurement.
{"formula": "YAgTeS", "space_group": "P2_1", "property": "orbital make-up of the electronic states", "method": {"name": "r²SCAN+rVV10, with Löwdin's projections of the states", "program": "our DFT code", "known_error": "In our tests on 61 crystals, our DFT code and VASP agreed within 0.05 eV on a centre and 1 point on a share nine times in ten, but another choice of orbitals often changes a share by 10 to 60% of itself, and typically moves a centre by 0.1 eV, or by 0.3 for an early metal's d and 0.7 for a metal's p."}, "notes": ["Our DFT code projects the states on free atoms' orbitals, made orthogonal by Löwdin's method, and our own script averages over energy, so counts and shares are approximate.", "A shell's centre is the mean energy of the middle 80% of its filled states, over all its element's atoms, and its marks are the means around their 10% and 90% points. Its count includes its share of the bonds, so a formally empty shell has one too.", "Energies are from the valence-band top, and states are counted down to −12 eV, or −17 for Y 4d, Te 5s, Te 5p and S 3p. A shell may have gaps between its marks, so its centre is a mean and needn't be a level. Weight in a distant band can pull a mark far out, and the centre too.", "The shares of the highest filled and the lowest empty state are means over any states that are degenerate with them. Those within 0.3 eV can differ, since a flatter band nearby can outweigh that state.", "The rest of the states lies in shells that aren't named, such as most elements' outer s, or in no orbital, as between the atoms. Most metals' empty p shells aren't projected on, so their neighbours' counts and shares take in part of that weight.", "The d shell of Y is wide enough to take in part of the neighbours' states, so its weight in the filled states can be too high.", "These states are calculated without spin–orbit coupling, which would split Te 5p.", "The remaining notes are on the crystal's structure and ground state.", "r²SCAN+rVV10 puts Cu's and Ag's filled d levels too high, so such a compound's gap is typically 0.6 to 1.1 eV too narrow, and can close."], "structure": {"cell": {"a": 4.334, "b": 6.839, "c": 6.831, "beta": 92.01}, "sites": [["Ag", "2a", 0.0036, 0, 0.2494], ["Y", "2a", 0.2254, 0.4734, 0.2917], ["Te", "2a", 0.2919, 0.1912, 0.944], ["S", "2a", 0.2567, 0.7821, 0.5474]], "relaxed_in": "r²SCAN+rVV10", "starting_structure": "a calculated one from the Open Quantum Materials Database"}, "values": {"filled_shells": {"Ag 4d": {"electrons_per_atom": 9.8, "centre_eV": -4.34, "lower_mark_eV": -5.2, "upper_mark_eV": -2.7}, "Y 4d": {"electrons_per_atom": 1.8, "centre_eV": null, "lower_mark_eV": null, "upper_mark_eV": -1.4}, "Te 5s": {"electrons_per_atom": 1.7, "centre_eV": -11.22, "lower_mark_eV": -11.5, "upper_mark_eV": -9.2}, "Te 5p": {"electrons_per_atom": 4.7, "centre_eV": -2.63, "lower_mark_eV": -5.0, "upper_mark_eV": -0.9}, "S 3p": {"electrons_per_atom": 4.8, "centre_eV": -3.7, "lower_mark_eV": -5.3, "upper_mark_eV": -1.7}}, "shares_within_0.3_eV_of_the_valence_band_top_percent": {"Te 5p": 70, "S 3p": 10, "Ag 4d": 10, "Y 4d": 5, "the rest": 5}, "shares_within_0.3_eV_of_the_conduction_band_bottom_percent": {"Y 4d": 65, "Te 5p": 4, "S 3p": 3, "Te 5s": 2, "Ag 4d": 1, "the rest": 25}, "shares_of_the_highest_filled_state_percent": {"Te 5p": 71, "S 3p": 11, "Ag 4d": 10, "Y 4d": 4, "the rest": 5}, "shares_of_the_lowest_empty_state_percent": {"Y 4d": 52, "Te 5s": 5, "Te 5p": 4, "S 3p": 2, "Ag 4d": 1, "the rest": 36}}, "ground_state": {"method": "r²SCAN+rVV10", "program": "our DFT code", "energy_above_hull_meV_per_atom": 92, "magnetic_order": "none"}, "notes_on_the_results": {"notes": ["Part of Y 4d lies far down, among the s bands, which pull its lower mark down to −10.9 eV, and can pull its centre too, which comes out at −3.93 eV, so neither is given as a value."]}, "run_times": {"this_property": ["Our DFT code, r²SCAN+rVV10 single point with density of states (8 atoms, 96 k-points, 832-point k-mesh for the density of states): 26 s on 16 vCPUs (AMD EPYC)."]}}